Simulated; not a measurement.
{"formula": "Li4Zn2GeSi", "space_group": "P-6m2", "property": "band gap", "method": {"name": "HSE06, without phonons or spin–orbit coupling", "program": "dft", "known_error": "In our tests HSE06 closed several narrow gaps, of up to 0.3 eV, and an optical one of 0.75 eV. A zero can also be false where the real crystal has a lower symmetry."}, "structure": {"cell": {"a": 4.22, "c": 8.24}, "sites": [["Li", "2g", 0, 0, 0.3348], ["Li", "2h", "1/3", "2/3", 0.1674], ["Zn", "1e", "2/3", "1/3", 0], ["Zn", "1f", "2/3", "1/3", 0.5], ["Ge", "1a", 0, 0, 0], ["Si", "1d", "1/3", "2/3", 0.5]], "relaxed_in": "r²SCAN", "starting_structure": "a calculated one from the Open Quantum Materials Database"}, "values": {"band_gap_eV": 0.0}, "ground_state": {"method": "r²SCAN", "program": "dft", "energy_above_hull_meV_per_atom": 0, "band_gap_eV": 0.0, "magnetic_order": "none"}, "run_times": {"this_property": ["HSE06 single point with band energies (8 atoms, 196 k-points, bands at 1 k-point): 28 s on 16 vCPUs (Intel Xeon)."]}}